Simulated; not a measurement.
{"formula": "Cu3SbSe3", "space_group": "Pnma", "property": "relaxed structure and ground state", "method": {"name": "AM05", "program": "VASP 6.6.1", "in_general": "The crystal is relaxed with density functional theory in VASP, a plane-wave PAW code, using AM05, a GGA functional, with spin. DFT starts from a learned potential's guess (PET-MAD or PET-OMat) where that lies near the starting structure, and from the starting structure too where the guess goes far. A few collinear magnetic orders are tried wherever a moment survives, and the relaxation keeps the starting symmetry unless such an order lowers it. All this is at 0 K, for perfectly ordered crystals, without zero-point energy, spin–orbit coupling, a Hubbard U or long-range dispersion forces. VASP gives the energies, forces and stresses, and our own optimiser moves the atoms and the cell, with the stress corrected for the finite cutoff."}, "values": {"volume_Å3_per_atom": 20.13, "density_g_per_cm3": 6.47, "formation_energy_eV_per_atom": -0.115, "band_gap_eV": 0.45, "least_direct_gap_eV": 0.61, "magnetic_order": "none"}, "structure": {"cell": {"a": 7.958, "b": 10.518, "c": 6.733}, "sites": [["Cu", "4c", 0.2077, 0.25, 0.0462], ["Cu", "8d", 0.1061, 0.0523, 0.2249], ["Sb", "4c", 0.2504, 0.25, 0.6155], ["Se", "4c", 0.0061, 0.25, 0.3551], ["Se", "8d", 0.1548, 0.0572, 0.8462]], "relaxed_in": "AM05", "starting_structure": "a measured one from the Crystallography Open Database", "before_relaxation": {"space_group": "Pnma", "cell": {"a": 7.986, "b": 10.614, "c": 6.837}, "sites": [["Cu", "4c", 0.1912, 0.25, 0.0691], ["Cu", "8d", 0.0913, 0.0427, 0.2554], ["Sb", "4c", 0.2511, 0.25, 0.6115], ["Se", "4c", 0.006, 0.25, 0.3643], ["Se", "8d", 0.1611, 0.0658, 0.8447]]}}, "measured": ["Measured at an unlisted temperature: a = 7.986 Å, b = 10.614 Å and c = 6.837 Å (Pfitzner, Zeitschrift für anorganische und allgemeine Chemie 621, 685, 1995; COD 1536567). The relaxed volume is 2.8% smaller. In the measured cell, the relaxed fractional coordinates put every atom within 0.26 Å of its measured place. One Sb atom's nearest Cu in the measured crystal lies at 3.16 Å, and in the relaxed one those two lie 2.92 Å apart. One Cu atom's 2 nearest Cu in the measured crystal lie at a mean of 2.66 Å, and in the relaxed one the same atoms lie at a mean of 2.53 Å. Either the calculation or the measurement may be at fault, since published coordinates are often much less sure than the cell."], "notes_on_the_results": {"notes": ["Relaxed Cu₃SbSe₃: space group Pnma, 28 atoms in the primitive cell, 20.13 Å³ per atom, 6.47 g/cm³", "Neighbours: Cu1 has 4 Se (3 at 2.47 and 1 at 2.63 Å), 2 Cu at 2.54 Å and 1 Sb at 2.92 Å [CuSe₄ tetrahedron]. Cu2 has 4 Se at 2.37 to 2.58 Å and 1 Cu at 2.54 Å [CuSe₄, with angles of 87 to 124°]. Sb has 3 Se (1 at 2.62 and 2 at 2.67 Å) and 1 Cu at 2.92 Å [SbSe₃, with angles of 99 and 100°]. Se1 has 4 Cu (2 at 2.39, 1 at 2.47 and 1 at 2.63 Å) and 1 Sb at 2.62 Å. Se2 has 4 Cu at 2.37 to 2.58 Å and 1 Sb at 2.67 Å.", "DFT ends in this structure both from the starting structure and from a learned potential's guess.", "Formation energy: −0.115 eV per atom, from fcc Cu (space group Fm-3m), rhombohedral Sb (space group R-3m) and trigonal Se (space group P3_121).", "Magnetism: no moments survive from a start with parallel spins.", "Band gap (AM05): 0.45 eV, indirect, from Γ to a point near k = (0, 0.21, 0.26). At their nearest, the two edges' k-points lie 0.27 Å⁻¹ apart. The least direct gap is 0.61 eV, at a point near k = (0.17, 0, 0). Here k is in the reciprocal axes of the conventional cell."]}, "run_times": {"this_calculation": ["The learned potential PET-MAD, first guess at the structure, which DFT may not use (28 atoms): 16 s on 4 vCPUs (AMD EPYC).", "VASP, AM05 single point, 5 runs (28 atoms): from 1.9 min to 4.9 min (both of those: 12 k-points, spin-polarised, light settings) on 32 vCPUs (Intel Xeon), summing to 19 min.", "The learned potential PET-OMat, finite-difference Hessian to precondition DFT's relaxation, 2 runs (28 atoms): 12 to 13 s each on 4 vCPUs (Intel Xeon).", "VASP, AM05 relaxation, 2 runs (28 atoms): 12 min (24 k-points, 5 steps) and 26 min (12 k-points, 7 steps) on 32 vCPUs (Intel Xeon).", "VASP, AM05 single point with band energies (28 atoms, 36 k-points, bands at 163 k-points): 32 min on 32 vCPUs (Intel Xeon).", "Together these used 47 vCPU-hours."]}}